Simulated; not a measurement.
{"step": "CH3CH* → CH3* + CH*", "face": "γ-TiAl(110)", "about": "Part of a network of reactions for the thermal atomic layer deposition of TiAl on itself. The slab was cut from the crystal at rev-vdW-DF2's lattice (a = 2.808, c = 4.064 Å), and is 8.4 Å thick, with its lowest 57% of atoms held and Al outermost. Its indices are those of the usual four-atom cell, whose a is √2 times that one. In rev-vdW-DF2 it had the lowest surface energy, by only 1 to 3%, of 8 endings of 5 low-index faces that aren't polar, each in its smallest cell, at chemical potentials midway between those of the film's equilibria with its two neighbouring solids. In rev-vdW-DF2's tests of this slab with Cl, CO and an adatom, a finer k-mesh than the energies' moved an energy of adsorption by up to 0.02 eV (1.3%), a wider cell (where the site was the same) by 0.02 eV (1.4%), and more held layers by 0.09 eV (6.0%), where the percentages are of those energies' mean size. The film is taken to be this form of the crystal, though it may grow in another, or be amorphous. The clean slab has no moment in rev-vdW-DF2, but r²SCAN+rVV10 has a magnetic state that is 5 meV an atom lower, which isn't used.", "method": "Plane-wave PAW DFT in our DFT code. rev-vdW-DF2 made the structures and vibrations, from starts that learned potentials proposed, and r²SCAN+rVV10, optB88-vdW and RPBE are single points on those structures. optB88-vdW is close kin to rev-vdW-DF2, so their agreement shows little, and RPBE has no dispersion, so it binds large fragments too weakly. A star marks what is adsorbed. Each fragment is alone in its cell on a clean face, where a film that grows is crowded and rough. Energies are electronic, with no zero-point energy unless they say so. The slab is Al48Ti36, with its lowest 48 atoms held, in a cell of 1.37 nm² by 25 Å, with a dipole correction. Its k-mesh is 2×2 shifted for structures and 3×3 for energies, which are extrapolated from a Gaussian smearing of 0.2 eV. Each energy had a search for lower electronic states. rev-vdW-DF2's also tested for a magnet, and the other methods have spin only where it found one. Wavenumbers are with the slab held still, so by the reduced mass the stretch of a bond to one of its atoms is too low, by up to about half where that atom is much the lighter. Reactants and products are each at their lowest found, and apart, from runs that aren't among those timed here. Atoms count as bonded within 1.22 times the sum of their covalent radii plus 0.1 Å, and hollows of different stacking aren't told apart.", "search": "The learned potential PET-MAD began 18 scans and 40 guesses with the bonds half made, and refined the lowest, which it also tried at 24 other places. Another learned potential climbed from 32 copies of the lowest tops. DFT tried 2 of the lowest paths, and a lower one may exist. Moves between sites and conformers are taken to be faster than the step. One calculator jumped between all these structures, which is the likely cause of any warning on its trajectory's energy.", "known_errors": ["Against 15 barriers of small molecules on Ru, Rh, Ir and NiAl, derived from measurements (three are those of functionals that match molecular beams, one of them RPBE), the mean absolute error was 0.41 eV (46% of the mean size) in rev-vdW-DF2, 0.50 (55%) in r²SCAN+rVV10, 0.35 (39%) in optB88-vdW and 0.16 (18%) in RPBE. On average rev-vdW-DF2 put the 7 from the gas 0.56 eV (77%) too low, the 5 splittings on the surface 0.29 eV (31%) too low and the 3 recombinations 0.28 eV (22%) too high. In rev-vdW-DF2, 29 differences between them of over 0.2 eV (0.87 on average) were 58% off, and 86% had the right sign. So rev-vdW-DF2 missed our pass mark (0.2 eV and 25%, with differences under 50% off and 85% right in sign). RPBE met it. Trends between faces are barely tested. No measured case had a halogen, a precursor or a large ligand, or was on Mo or a silicide.", "A random 162 steps were searched again on PET-MAD alone, about three times as hard and from another seed. In rev-vdW-DF2 its top was over 0.1 eV lower (about 14% of a typical barrier) in 24, and that much higher in 11. Only 10 of the lower ones were converged saddles that lead to the products, and those were at most 0.5 eV lower.", "As a test of the program alone, VASP made r²SCAN+rVV10 single points on the same structures for 1099 steps of smaller fragments without spin. Its barriers differed from our DFT code's by a mean 0.004 eV (0.6% of their mean size), and by at most 0.03."], "outcome": "The top is a saddle that was converged on DFT's forces, with a negative curvature along its mode. DFT relaxations from its two sides gave the structures before and after it. Those could stop at 0.05 eV/Å, so either may be a shelf and no true minimum.", "top_above_the_reactants_eV": {"rev-vdW-DF2": 1.42, "r²SCAN+rVV10": 1.48, "optB88-vdW": 1.38, "RPBE": 1.39, "range": "0.10 eV, 7% of their mean size (0.10 eV without RPBE)"}, "reaction_energy_eV": {"rev-vdW-DF2": 0.01, "r²SCAN+rVV10": 0.0, "optB88-vdW": -0.09, "RPBE": -0.16, "range": "0.17 eV, of values near zero (0.10 eV without RPBE)", "signs": "too near zero to tell"}, "rates": {"about": "By transition-state theory, at kT/h over the highest in free energy of the top and the two sides, with no tunnelling, diffusion or count of equivalent paths. Where two fragments meet, a constant is per site, and is to be multiplied by both coverages. The adsorbate's atoms vibrate harmonically on a rigid slab, with imaginary modes and those under 50 cm⁻¹ raised to that, which understates the entropy of what is loosely bound.", "°C": [200, 300, 400], "forward": {"rev-vdW-DF2_zero_point_change_to_the_top_eV": -0.1, "rev-vdW-DF2_prefactor_over_the_top_at_300_°C_per_s": "1.4e+13", "log10_rate_constant_per_s": {"rev-vdW-DF2": [-0.9, 1.6, 3.4], "r²SCAN+rVV10": [-1.6, 1.0, 2.9], "optB88-vdW": [-0.5, 1.9, 3.7], "RPBE": [-0.6, 1.9, 3.6], "range": [1.1, 0.9, 0.8], "range_without_RPBE": [1.1, 0.9, 0.8]}}, "backward": {"rev-vdW-DF2_zero_point_change_to_the_top_eV": 0.0, "rev-vdW-DF2_prefactor_over_the_top_at_300_°C_per_s": "7.7e+11", "log10_rate_constant_per_s": {"rev-vdW-DF2": [-3.1, -0.5, 1.4], "r²SCAN+rVV10": [-3.9, -1.2, 0.8], "optB88-vdW": [-3.8, -1.1, 0.8], "RPBE": [-4.6, -1.7, 0.3], "range": [1.5, 1.2, 1.1], "range_without_RPBE": [0.8, 0.7, 0.6]}}}, "in_rev-vdW-DF2": {"apart": {"CH3CH*": "C to 2 Al and 2 Ti; H to 1 Ti", "CH3*": "C to 1 Al", "CH*": "C to 2 Al and 2 Ti"}, "along_the_path": {"before": {"eV_against_the_top_on_the_structures_mesh": -1.41, "parting_C1–C3_Å": 1.55, "bonded": "C to 2 Al and 2 Ti; H to 1 Ti"}, "top": {"eV_against_the_top_on_the_structures_mesh": 0.0, "parting_C1–C3_Å": 2.14, "bonded": "C to 2 Al and 2 Ti; H to 1 Ti; C to 1 Al"}, "after": {"eV_against_the_top_on_the_structures_mesh": -1.59, "parting_C1–C3_Å": 3.22, "bonded": "C to 2 Al and 2 Ti; C to 1 Al"}}, "at_the_top": {"bonds_to_the_slab_Å": {"C1–Al(s)": [2.06, 2.1], "C1–Ti(s)": [2.09, 2.19], "H2–Ti(s)": [2.01], "C3–Al(s)": [2.25]}, "own_bonds_Å": {"C1–H2": 1.14, "C3–H4": 1.09, "C3–H5": 1.1, "C3–H6": 1.11}, "bader_charge_e": -1.95, "bader_charges_e": {"C1": -1.61, "H2": -0.02, "C3": -0.38, "H4": 0.03, "H5": 0.02, "H6": 0.01}, "work_function_eV": {"clean": 4.29, "with_it": 4.14}, "d_band_centre_of_the_bonded_atoms_when_clean_eV": 1.13, "largest_move_of_a_slab_atom_Å": 0.23, "wavenumbers_cm-1": "574i 86 133 244 301 416 525 636 662 735 1102 1123 1363 1394 2468 2873 3013 3086", "structure_Å": "C1 0.00 0.00 0.31; H2 0.10 1.10 0.62; C3 -0.99 -0.15 2.20; H4 -0.38 -1.02 2.47; H5 -0.64 0.78 2.66; H6 -2.03 -0.35 2.54; Ti(s) 0.00 -1.38 -1.26; Ti(s) -0.04 1.42 -1.36; Al(s) -2.06 -0.06 0.22; Al(s) 2.09 -0.09 0.11"}}, "run_times": ["a search for a fragment's poses with the learned potential PET-MAD (90 atoms): 169 s on 16 vCPUs (AMD EPYC).", "a search for a step's saddles with the learned potential PET-MAD (90 atoms): 2,032 s on 16 vCPUs (AMD EPYC).", "rev-vdW-DF2 search for a saddle and its ends in our DFT code, with the learned potential PET-MAD choosing the steps (90 atoms): 1,918 s on 16 vCPUs (Intel Xeon).", "rev-vdW-DF2 relaxation of a slab in our DFT code (84 atoms): 24 s on 16 vCPUs (AMD EPYC).", "rev-vdW-DF2 single point on a slab in our DFT code, with a search for lower electronic states, 3 runs (84 to 90 atoms): 22 to 344 s each on 16 vCPUs (AMD EPYC).", "r²SCAN+rVV10 single point on a slab in our DFT code, with a search for lower electronic states, 2 runs (84 to 90 atoms): 85 to 279 s each on 16 vCPUs (AMD EPYC, Intel Xeon).", "optB88-vdW single point on a slab in our DFT code, with a search for lower electronic states, 2 runs (84 to 90 atoms): 35 to 58 s each on 16 vCPUs (AMD EPYC).", "RPBE single point on a slab in our DFT code, with a search for lower electronic states, 2 runs (84 to 90 atoms): 26 to 46 s each on 16 vCPUs (AMD EPYC).", "searches for saddles and their ends with a learned potential, and not DFT (90 atoms): 8 s on one shared H100.", "rev-vdW-DF2 force constants of an adsorbate by finite differences in our DFT code (90 atoms): 604 s on 16 vCPUs (AMD EPYC)."]}